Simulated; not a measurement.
{"formula": "Zr0.5Hf0.5", "space_group": "P6_3/mmc", "property": "random alloy", "of": {"alloy": "Zr1-xHfx", "x": 0.5}, "method": {"name": "r²SCAN on a special quasirandom cell of 60 atoms, at 0 K and without the entropy of mixing", "program": "The DFT code, and icet 4.0 for the arrangement", "known_error": "In our tests on six alloys of two metals, the mixing energy missed the measured or fitted one by 17 meV per atom on average, and by 48 in Cu–Au."}, "notes": ["Neither end member was found to have moments, and the cell was calculated without spin.", "The distances are means over each shared site's 12 nearest atoms.", "The formation energy is relative to ω-Zr (lower in r²SCAN than its usual form) and hcp Hf."], "caution": "Some of these results are doubtful; see the notes after them.", "values": {"mixing_energy_meV_per_atom": 2.8, "interaction_parameter_eV_per_shared_site": 0.011, "formation_energy_eV_per_atom": 0.009, "density_g_per_cm3": 9.77, "volume_Å3_per_atom": 22.93, "volume_above_vegards_law_percent": 0.0, "mean_nearest_neighbour_distances_Å": {"Zr–Zr": 3.2, "Zr–Hf": 3.19, "Hf–Hf": 3.18}}, "structure": {"cell": {"a": 3.223, "c": 5.099}, "sites": [[{"Zr": 0.5, "Hf": 0.5}, "2c", "1/3", "2/3", 0.25]], "relaxed_in": "r²SCAN", "starting_structure": "one between the relaxed Zr and Hf, both begun in the structure of Zr, which is a measured one from the Crystallography Open Database"}, "ground_state": {"method": "r²SCAN", "program": "dft", "energy_above_hull_meV_per_atom": 32}, "notes_on_the_results": {"notes": ["Among measured and predicted phases the hull is of HfZr2 (P6/mmm) and Hf in its lowest form, and lies 29 meV per atom below the end members in this structure, from which the mixing energy is taken.", "The mixing energy takes the end members on the cell's own k-points, and would be 2.7 meV per atom with them on their usual meshes. In our tests on small cells of metals, the k-points left errors of up to 4 meV per atom in the mixing energy.", "The structure is the supercell's average, in Zr's symmetry, and the atoms lie up to 0.04 Å from its sites. A learned potential took the relaxation's first steps, and DFT finished it.", "Another structure of this formula, one from the Materials Project in space group P-6m2, lies 1 meV per atom below the crystal, which counts as a tie, and has nearly the same volume."]}, "run_times": {"this_property": ["r²SCAN single point, 8 runs (2 atoms): from 2 s (245 k-points, spin-polarised) to 58 s (2,160 k-points) on 4 vCPUs, summing to 2.0 min.", "r²SCAN single point (60 atoms, 72 k-points): 51 min on 16 vCPUs (AMD EPYC).", "r²SCAN relaxation, 4 runs (2 atoms): from 10 s (2,250 k-points, 5 steps) to 39 s (5,200 k-points, 4 steps) on 4 vCPUs, summing to 89 s.", "r²SCAN relaxation (60 atoms, 36 k-points, 4 steps): 47 min on 16 vCPUs (AMD EPYC).", "r²SCAN single point with band energies, 2 runs (2 atoms, 1,152 k-points): 5 s (bands at 326 k-points) and 6 s (bands at 356 k-points) on 4 vCPUs (AMD EPYC).", "The learned potential PET-MAD, first guess at the structure, which DFT may not use (2 atoms): 12 s on 4 vCPUs (Intel Xeon).", "The learned potential PET-MAD, relaxations of the shaken end members, with the choice of their supercell (60 atoms): 34 s on 4 vCPUs (AMD EPYC).", "icet and the learned potential PET-MAD, search for a special quasirandom structure, and its relaxation to start DFT from (60 atoms): 30 s on 4 vCPUs (AMD EPYC).", "Together these used 27 vCPU-hours.", "Its runs, timed or not, include those on its pure end members."]}}